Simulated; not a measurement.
{"formula": "Sc4Ni2CuAg", "space_group": "R-3m", "property": "optical response and colour of a metal", "method": {"name": "r²SCAN", "program": "dft", "known_error": "In our tests on 21 metals, its reflectance near 633 nm missed the measured one by 4 percentage points in the median, but by 19 to 28 in copper, TiN and AuAl₂, and in an earlier test by 38 in VN."}, "notes": ["The spectrum is that of independent particles, without local fields or spin–orbit coupling. The free electrons' damping isn't calculated, but taken as 0.1 eV. The transitions between bands are smeared by 0.1 eV, and their lifetimes, which would smooth peaks and dips, are left out.", "A reflectance is a flat surface's at normal incidence, and the colour is that of its mirror reflection in daylight. They and ε are means over polarisations. The film is free-standing and has that mean ε, and the sunlight is AM1.5G. The sphere is far smaller than the wavelength, and a value for a range is a mean over photon energy. The dip is the lowest clear local minimum from 390 to 750 nm, and its place is only rough.", "The lowest plasmon is taken as the first energy at which ε₁ rises through zero with an ε₂ under 2, or under 5 if that zero is sharp. The strongest peak of energy loss can lie far higher. Over 8 eV ε₁ often grazes zero, so the plasmon can be many eV wide, and another zero could have counted. Its energy hasn't been tested against measurement."], "values": {"unscreened_plasma_energy_of_free_electrons_eV": 5.22, "polarisation_of_plasmon_and_onset": "none, as they are those of the mean ε", "lowest_plasmon_eV": 12.69, "interband_onset_eV": null, "reflectance_percent": {"450 nm": 36, "550 nm": 41, "633 nm": 37, "650 nm": 37}, "permittivity_at_633_nm": {"ε1": 1.1, "ε2": 8.3}, "dip_in_reflectance": {"wavelength_nm": 400, "reflectance_percent": 35}, "interband_ε2": {"0.5 eV": 46, "0.75 eV": 18, "1 eV": 8.6, "1.25 eV": 4.7, "1.5 eV": 4.9, "2 eV": 8.4, "3 eV": 8.6, "5 eV": 7.8}, "colour_CIELAB": {"L*": 69, "a*": -5, "b*": 3, "C*": 6}, "sunlight_absorbed_by_an_opaque_piece_percent": 41, "daylight_through_a_10_nm_film_percent": 41, "width_of_hyperbolic_range_eV": 0.0, "absorption_of_a_small_sphere_in_water_um2_per_um3": {"400 to 700 nm": 22, "700 to 1350 nm": 11}, "mean_interband_ε2_from_800_to_2500_nm": 13}, "structure": {"cell": {"a": 4.577, "c": 22.465}, "sites": [["Sc", "6c", 0, 0, 0.1212], ["Sc", "6c", 0, 0, 0.3717], ["Ni", "6c", 0, 0, 0.2502], ["Cu", "3a", 0, 0, 0], ["Ag", "3b", 0, 0, 0.5]], "relaxed_in": "r²SCAN", "starting_structure": "a calculated one from the Alexandria database"}, "ground_state": {"method": "r²SCAN", "program": "dft", "energy_above_hull_meV_per_atom": 32, "magnetic_order": "none"}, "notes_on_the_results": {"notes": ["The free electrons' plasma energy is 5.22 eV (5.2 across c and 5.3 along c). The mean ε₁ first rises through zero at 1.87 eV, but with an ε₂ of 7.5 that is too damped to count as a plasmon. The lowest zero that is sharp, or has little loss, is the plasmon at 12.69 eV.", "Up to 8 eV, the mean ε₂ of the transitions between bands has local peaks of 13 at 3.8 eV and 7.7 at 6.7 eV. It is already over 1 at 0.3 eV, the lowest energy that is looked at, so no onset is given. A clear window, in which it stays under 1 just above the plasmon, is looked for only where the plasmon lies under 5 eV.", "Between 0.5 and 5 eV, a small sphere of it in water absorbs with its most prominent peak at 1.70 eV, where its cross-section for each volume is 26 μm² per μm³ and ε is −2.6 + 6.8i for the polarisation that absorbs most. By 5 eV that cross-section has risen further, to 62. The sphere's plasmon needs ε₁ near −3.5 and a small ε₂.", "From 6.26 eV to 6.40 eV, ε₁ is negative for one polarisation and positive for another. But to count as hyperbolic it has to be larger in size than ε₂ in both, and no such range is 0.05 eV wide. Within that stretch it comes nearest at 6.33 eV, where ε is −0.09 + 5.6i across c and 0.11 + 5.7i along c."]}, "run_times": {"this_property": ["r²SCAN single point with independent-particle optics (8 atoms, 500 k-points, 131 bands, k·p interpolation between the k-points): 80 s on 4 vCPUs (AMD EPYC)."]}}